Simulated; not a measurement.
{"formula": "MgZnS2", "space_group": "Pna2_1", "property": "phonon spectrum", "method": {"name": "harmonic phonons by finite displacements in r²SCAN", "program": "The DFT code for the forces and phonopy 4.13 for the interpolation, with our own scripts for the force constants and sums", "known_error": "In our tests of r²SCAN on insulators without moments, the highest optical frequency at Γ, without any longitudinal shift, was typically 1.3% from the measured one (91 crystals) and the entropy at 298 K 1.2% (62), with nine in ten within about 6 and 4%, but one soft polar mode was 30% too low."}, "notes": ["The force constants are from frozen waves at 8 distinct wavevectors, on a superlattice that is at least 12 Å across.", "The LO–TO splitting is from Born charges and ε∞ found by perturbation theory with r²SCAN.", "The optical frequencies at Γ are without the shift of the longitudinal modes.", "The sums over the modes are given whether or not the crystal survives to each temperature, and leave out anharmonicity and thermal expansion.", "An instability between the calculated wavevectors could be missed, as could a weak one to a uniform strain.", "The Debye temperature is that of a Debye spectrum with the same mean frequency, and can lie far from the usual one, which rests on the sound waves.", "The dispersion's lines are in the reciprocal axes of the conventional cell, and run from Γ up to the wave that doubles the primitive cell. A point with * is interpolated, which is least sure for the lowest branches, and can make a real mode imaginary. At ζ = 0 the longitudinal modes have their shift for that direction.", "Wavevectors q are in the reciprocal axes of the conventional cell.", "The remaining notes are on the crystal's structure and ground state.", "The gap in r²SCAN is typically 20 to 30% too narrow, by our tests."], "values": {"has_imaginary_modes": false, "highest_frequency_cm-1": 406, "optical_frequencies_at_gamma_cm-1": [75, 76, 77, 92, 103, 106, 108, 116, 121, 126, 133, 135, 141, 156, 186, 189, 222, 229, 231, 236, 245, 271, 280, 283, 289, 289, 292, 294, 296, 299, 304, 308, 316, 332, 337, 337, 338, 339, 347, 347, 348, 349, 351, 358, 363], "highest_longitudinal_frequency_at_gamma_cm-1": 406, "frequencies_at_zone_boundary_cm-1": {"q = (0, 1/2, 0)": [58, 58, 61, 61, 96, 96, 106, 106, 112, 112, 117, 117, 133, 133, 143, 143, 152, 152, 211, 211, 225, 225, 233, 233, 275, 275, 284, 284, 292, 292, 294, 294, 306, 306, 313, 313, 333, 333, 336, 336, 346, 346, 348, 348, 353, 353, 393, 393], "q = (1/2, 0, 0)": [59, 59, 64, 64, 74, 74, 97, 97, 104, 104, 109, 109, 136, 136, 141, 141, 146, 146, 211, 211, 229, 229, 238, 238, 280, 280, 290, 290, 293, 293, 298, 298, 305, 305, 306, 306, 334, 334, 339, 339, 344, 344, 346, 346, 353, 353, 389, 389], "q = (0, 0, 1/2)": [59, 59, 61, 61, 85, 85, 88, 88, 94, 94, 98, 98, 130, 130, 131, 131, 158, 158, 222, 222, 230, 230, 247, 247, 284, 284, 285, 285, 297, 297, 300, 300, 306, 306, 311, 311, 338, 338, 338, 338, 344, 344, 351, 351, 356, 356, 382, 382], "q = (1/2, 1/2, 0)": [74, 74, 76, 76, 89, 89, 94, 94, 105, 105, 119, 119, 144, 144, 144, 144, 156, 156, 186, 186, 231, 231, 236, 236, 277, 277, 289, 289, 292, 292, 299, 299, 300, 300, 306, 306, 332, 332, 332, 332, 350, 350, 350, 350, 363, 363, 387, 387], "q = (0, 1/2, 1/2)": [76, 76, 82, 82, 85, 85, 87, 87, 99, 99, 107, 107, 132, 132, 142, 142, 161, 161, 195, 195, 235, 235, 245, 245, 284, 284, 288, 288, 292, 292, 296, 296, 300, 300, 312, 312, 337, 337, 340, 340, 346, 346, 350, 350, 359, 359, 388, 388], "q = (1/2, 0, 1/2)": [81, 81, 81, 81, 89, 89, 89, 89, 96, 96, 96, 96, 112, 112, 112, 112, 186, 186, 186, 186, 242, 242, 242, 242, 285, 285, 285, 285, 298, 298, 298, 298, 312, 312, 312, 312, 338, 338, 338, 338, 346, 346, 346, 346, 372, 372, 372, 372], "q = (1/2, 1/2, 1/2)": [85, 85, 85, 85, 90, 90, 92, 92, 104, 104, 106, 106, 119, 119, 122, 122, 194, 194, 195, 195, 225, 225, 228, 228, 283, 283, 287, 287, 297, 297, 299, 299, 304, 304, 305, 305, 339, 339, 340, 340, 353, 353, 355, 355, 370, 370, 372, 372]}, "dispersion_cm-1": {"(ζ, 0, 0)": {"ζ = 0": [0, 0, 0, 75, 76, 77, 92, 103, 106, 108, 116, 121, 126, 133, 136, 141, 156, 186, 189, 223, 229, 231, 236, 245, 271, 279, 283, 289, 289, 294, 296, 299, 304, 308, 315, 319, 332, 337, 338, 338, 339, 347, 348, 349, 350, 351, 363, 406], "ζ = 1/4*": [33, 34, 68, 72, 82, 86, 88, 96, 102, 107, 113, 113, 118, 126, 135, 142, 153, 181, 200, 211, 231, 234, 234, 242, 279, 279, 286, 286, 293, 295, 296, 297, 302, 308, 312, 315, 334, 335, 337, 338, 342, 345, 345, 349, 352, 353, 372, 402], "ζ = 1/2": [59, 59, 64, 64, 74, 74, 97, 97, 104, 104, 109, 109, 136, 136, 141, 141, 146, 146, 211, 211, 229, 229, 238, 238, 280, 280, 290, 290, 293, 293, 298, 298, 305, 305, 306, 306, 334, 334, 339, 339, 344, 344, 346, 346, 353, 353, 389, 389]}, "(0, ζ, 0)": {"ζ = 0": [0, 0, 0, 75, 76, 77, 92, 103, 106, 108, 116, 121, 126, 133, 135, 141, 156, 186, 189, 223, 229, 235, 236, 246, 271, 279, 283, 289, 289, 292, 294, 296, 304, 306, 313, 316, 332, 337, 337, 339, 346, 347, 347, 349, 350, 358, 363, 406], "ζ = 1/4*": [30, 31, 60, 78, 81, 91, 94, 97, 109, 111, 119, 120, 126, 131, 142, 146, 154, 165, 201, 223, 223, 230, 233, 241, 270, 282, 284, 288, 291, 291, 294, 296, 302, 307, 313, 314, 334, 334, 337, 340, 342, 347, 349, 349, 350, 356, 377, 403], "ζ = 1/2": [58, 58, 61, 61, 96, 96, 106, 106, 112, 112, 117, 117, 133, 133, 143, 143, 152, 152, 211, 211, 225, 225, 233, 233, 275, 275, 284, 284, 292, 292, 294, 294, 306, 306, 313, 313, 333, 333, 336, 336, 346, 346, 348, 348, 353, 353, 393, 393]}, "(0, 0, ζ)": {"ζ = 0": [0, 0, 0, 75, 76, 77, 92, 103, 106, 108, 116, 121, 126, 133, 135, 142, 156, 186, 189, 223, 231, 231, 236, 245, 271, 280, 283, 289, 289, 292, 296, 299, 304, 308, 316, 316, 336, 337, 337, 338, 347, 347, 348, 349, 351, 358, 363, 398], "ζ = 1/4*": [34, 35, 72, 74, 77, 82, 84, 93, 101, 104, 106, 112, 118, 131, 132, 134, 137, 195, 205, 224, 228, 234, 234, 246, 281, 283, 285, 289, 291, 295, 297, 299, 306, 309, 309, 312, 336, 337, 339, 339, 345, 347, 350, 351, 352, 361, 364, 394], "ζ = 1/2": [59, 59, 61, 61, 85, 85, 88, 88, 94, 94, 98, 98, 130, 130, 131, 131, 158, 158, 222, 222, 230, 230, 247, 247, 284, 284, 285, 285, 297, 297, 300, 300, 306, 306, 311, 311, 338, 338, 338, 338, 344, 344, 351, 351, 356, 356, 382, 382]}}, "density_of_states": {"bin_width_cm-1": 25, "percent_of_modes": [0, 1, 4, 12, 10, 7, 2, 2, 4, 8, 0, 15, 9, 14, 8, 3, 0]}, "mean_frequency_cm-1": 230, "mean_frequency_by_element_cm-1": {"Mg": 261, "Zn": 146, "S": 256}, "debye_temperature_of_the_mean_frequency_K": 441, "widest_gap_cm-1": 22, "branch_groups": [{"branches": 24, "range_cm-1": [0, 248], "kinetic_energy_percent": {"Zn": 43, "S": 35, "Mg": 22}}, {"branches": 12, "range_cm-1": [270, 319], "kinetic_energy_percent": {"S": 82, "Zn": 13}}, {"branches": 12, "range_cm-1": [332, 406], "kinetic_energy_percent": {"Mg": 51, "S": 48}}], "zero_point_energy_meV_per_atom": 42.7, "vibrational_free_energy_meV_per_atom": {"50 K": 42, "100 K": 40, "200 K": 25, "298 K": 2, "600 K": -112, "1000 K": -322}, "vibrational_entropy_J_per_K_mol_atoms": {"50 K": 2.4, "100 K": 8.1, "200 K": 19.0, "298 K": 27.4, "600 K": 43.8, "1000 K": 56.3}, "isochoric_heat_capacity_J_per_K_mol_atoms": {"50 K": 5.0, "100 K": 11.8, "200 K": 19.5, "298 K": 22.2, "600 K": 24.2, "1000 K": 24.7}, "isochoric_specific_heat_at_298_K_J_per_g_K": 0.577, "mean_on_site_force_constant_N_per_m": {"Mg": 114, "Zn": 108, "S": 140}, "rms_displacement_along_one_axis_at_298_K_Å": {"Mg": 0.109, "Zn": 0.108, "S": 0.099}, "rms_displacement_along_one_axis_at_0_K_Å": {"Mg": 0.059, "Zn": 0.048, "S": 0.052}, "rms_displacement_by_axis_at_298_K_Å": {"Mg": {"a": 0.108, "b": 0.107, "c": 0.113}, "Zn": {"a": 0.107, "b": 0.107, "c": 0.109}, "S": {"a": 0.098, "b": 0.098, "c": 0.1}}}, "structure": {"cell": {"a": 6.774, "b": 7.842, "c": 6.363}, "sites": [["Mg", "4a", 0.0871, 0.1236, 0], ["Zn", "4a", 0.0802, 0.6258, 0.0021], ["S", "4a", 0.0743, 0.6183, 0.3703], ["S", "4a", 0.091, 0.1321, 0.3857]], "relaxed_in": "r²SCAN", "starting_structure": "a calculated one from the Alexandria database"}, "ground_state": {"method": "r²SCAN", "program": "dft", "energy_above_hull_meV_per_atom": 23, "magnetic_order": "none"}, "notes_on_the_results": {"notes": ["The zone's boundary is listed only where a wave doubles the cell. The softest mode there has 51% of its kinetic energy on Zn, 36% on S and 13% on Mg, and moves the atoms mostly along c. Zn moves furthest."]}, "run_times": {"this_property": ["r²SCAN single point (16 atoms, 64 k-points): 35 s on 4 vCPUs (AMD EPYC).", "r²SCAN single point, 108 runs: from 10 s (16 atoms, 64 k-points) to 62 s (32 atoms, 32 k-points) on 16 vCPUs (AMD EPYC), summing to 39 min.", "r²SCAN DFPT permittivity and Born charges with their ground state (16 atoms, 36 k-points, further k-points of its own for the field's response): 34 s on 16 vCPUs (AMD EPYC).", "phonopy, phonon spectrum and thermal properties from given force constants (16 atoms): 3 s on 4 vCPUs (AMD EPYC).", "phonopy, phonon density of states from given force constants (16 atoms): 2 s on 4 vCPUs (AMD EPYC).", "phonopy, phonon dispersion from given force constants (16 atoms): 2 s on 4 vCPUs (AMD EPYC).", "Together these used 10 vCPU-hours."]}}